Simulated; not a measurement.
{"material": "amorphous In₅₆Sn₂₀Mg₁₉Si₅ oxide", "nominal_atomic_percent": {"In": 22.13, "Mg": 7.51, "O": 60.47, "Si": 1.98, "Sn": 7.91}, "how_its_cells_were_made": "The learned potential PET-MAD-S 1.6 cooled 6 melts of about 100 atoms (starting temperature 3100 to 4300 K) at 68 to 94 K/ps, with its pressure corrected to DFT's, to 45% of their starting temperature, and then to 300 K in a few ps. VASP, in r²SCAN+rVV10 without spin, then relaxed each glass's atoms and volume at 0 K. Springs kept the hot anions from pairing. So fast a quench leaves more disorder than a real glass has, and the composition may really crystallise or unmix.", "cell": "Number 3 of 6. One cell's values scatter about the glass's.", "atoms_in_the_cell": {"In": 22, "Mg": 7, "O": 60, "Si": 2, "Sn": 8}, "structure": {"method": "A learned potential's quench, last relaxed in r²SCAN+rVV10 by our DFT code.", "cubic_cell_side_angstrom": 10.877, "positions_angstrom": {"In": [[9.41, 7.13, 0.27], [0.13, 8.78, 5.88], [5.77, 1.17, 4.1], [0.27, 4.51, 8.34], [9.48, 9.9, 9.16], [3.42, 3.2, 8.09], [5.71, 7.31, 4.68], [1.85, 3.05, 5.25], [3.46, 9.68, 10.53], [1.34, 7.42, 9.78], [8.5, 6.57, 6.21], [0.13, 6.1, 3.38], [6.21, 6.63, 1.17], [2.29, 0.07, 7.68], [2.83, 9.84, 4.69], [5.14, 1.79, 10.44], [10.28, 3.27, 2.44], [3.59, 8.09, 7.65], [0.53, 9.48, 1.38], [2.43, 1.13, 2.12], [2.77, 6.06, 5.5], [8.86, 8.51, 3.26]], "Mg": [[5.08, 9.94, 2.25], [6.37, 4.83, 8.75], [10.64, 1.36, 7.2], [8.28, 1.98, 8.97], [4.04, 5.52, 10.13], [1.97, 3.97, 0.77], [10.79, 0.67, 4.17]], "O": [[9.26, 0.83, 10.53], [3.91, 0.99, 8.72], [10.42, 2.44, 5.65], [6.88, 5.61, 5.14], [1.72, 3.43, 9.61], [10.54, 7.61, 2.05], [5.07, 4.38, 7.31], [1.73, 4.68, 6.66], [7.33, 6.42, 7.89], [7.5, 8.31, 4.94], [10.01, 7.24, 4.8], [1.98, 2.08, 7.06], [2.85, 6.39, 8.87], [4.83, 8.83, 9.17], [0.71, 2.38, 1.02], [1.07, 10.69, 5.89], [9.69, 4.44, 4.17], [2.23, 8.19, 0.77], [8.93, 0.36, 7.58], [3.95, 10.11, 6.56], [8.01, 7.13, 1.86], [6.5, 1.21, 8.87], [7.52, 3.69, 9.82], [0.76, 4.77, 2.05], [4.5, 6.9, 6.26], [5.84, 6.35, 10.01], [2.09, 6.82, 3.66], [3.94, 0.38, 3.49], [4.24, 8.6, 3.68], [4.96, 2.03, 6.06], [8.07, 8.51, 10.08], [3.48, 4.29, 4.42], [1.71, 0.11, 0.34], [9.31, 9.83, 1.71], [1.33, 10.24, 3.16], [2.04, 8.05, 6.07], [6.72, 0.26, 5.66], [4.86, 8.26, 1.16], [5.91, 3.21, 3.7], [9.36, 1.51, 2.95], [4.49, 0.2, 0.73], [5.04, 6.16, 2.99], [9.71, 4.86, 6.75], [8.81, 4.1, 1.2], [6.67, 9.43, 7.52], [0.46, 0.28, 8.72], [7.88, 3.14, 5.96], [10.67, 6.02, 9.77], [4.6, 3.69, 9.76], [9.42, 8.54, 7.24], [1.24, 2.09, 3.6], [2.23, 9.16, 8.85], [3.55, 2.83, 1.53], [3.4, 5.5, 1.12], [6.14, 4.48, 1.18], [9.57, 10.02, 4.75], [10.16, 2.69, 8.7], [10.69, 8.71, 10.37], [6.96, 2.06, 0.88], [6.8, 10.76, 2.69]], "Si": [[7.43, 3.64, 0.56], [9.38, 3.7, 5.6]], "Sn": [[0.42, 1.68, 10.13], [8.15, 9.91, 6.21], [3.38, 7.28, 2.21], [4.52, 4.2, 2.58], [5.49, 0.42, 7.33], [6.59, 7.95, 8.91], [6.01, 3.85, 5.66], [8.29, 0.64, 1.55]]}}, "density": {"method": "The volume that VASP's r²SCAN+rVV10 gave after the learned potential's quench.", "known_error": "It was 4% from the measured density (root mean square) in 45 oxide glasses and dense films.", "g_per_cm3": 6.02}, "thermal_conductivity": {"method": "Calculated by the harmonic theory of Allen and Feldman, in r²SCAN+rVV10 without spin, by our plane-wave PAW DFT code. That relaxed the cell's atoms again at its volume, to 0.003 eV/Å, and found its force constants by perturbation theory, at 500 eV and Γ. They were interpolated to 4×4×4 wavevectors, with the long-ranged forces of the Born charges. A mode's diffusivity sums its couplings to the others by the heat flux, and we gave that sum's delta function a Gaussian's standard deviation of 1.1 meV, which is four spacings of the lower half of the modes. The modes have Bose–Einstein statistics, and the structure is frozen at every temperature. Anharmonicity, the long free paths of sound waves, any electrons' heat and a film's interfaces are left out.", "known_error": "It usually reads low, and it failed its check on films. For about 55 bulk oxide glasses at room temperature, it gave a median 0.8 of the measured value, and 0.65 to 1.1 for eight in ten. About a quarter of those were measured as diffusivities, which we multiplied by our own heat capacities. For 19 oxide and nitride films the median was 0.8 too, but that range was 0.5 to 1.6, and it predicted the changes between one laboratory's films no better than assuming none. In–Zn and In–Ga–Zn oxides read 0.45 to 0.75, and no oxide of Hf or Zr could be checked. Other temperatures are nearly unchecked, and the cold values can be much lower still, as Si₃N₄'s was at 100 K.", "at_300_k_w_per_m_k": 0.764, "along_x_y_and_z_at_300_k_w_per_m_k": [0.769, 0.761, 0.763], "by_temperature_w_per_m_k": {"100 K": 0.417, "150 K": 0.557, "200 K": 0.653, "250 K": 0.719, "300 K": 0.764, "400 K": 0.819, "500 K": 0.848, "600 K": 0.865}}, "dielectric_response": {"method": "Perturbation theory in r²SCAN+rVV10 by our DFT code, on a shifted 2×2×2 mesh, with the ions' part from the harmonic modes at Γ. One soft mode can dominate that part in a cell.", "known_error": "These weren't themselves checked against measurements. In 356 oxide cells both constants were a median 2% above those of a method in VASP, whose static constant erred by about 25% against measured oxides. That one was 1.6 to 1.8 times too high for five of nine films with much La or Zr, and only 0.4 to 0.6 of the four highest measured constants, those of Nb₂O₅, SrTa₂O₆, LaLuO₃ and a bismuth borate.", "electronic_dielectric_constant": 4.03, "static_dielectric_constant": 13.0, "mean_born_charges_e": {"In": 3.21, "Mg": 2.09, "O": -2.05, "Si": 3.26, "Sn": 3.92}}, "run_times": ["r²SCAN+rVV10 relaxation, perturbation theory with a field and Allen–Feldman sums in our DFT code (99 atoms): 593 s on 16 vCPUs (AMD EPYC)."]}